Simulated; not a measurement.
{"formula": "Ca3C3Se", "space_group": "P-6m2", "property": "band gap", "method": {"name": "HSE06, without phonons or spin–orbit coupling, but for the values that name the coupling", "program": "dft", "known_error": "In our tests on 150 semiconductors to which it gave 1 to 4 eV, HSE06 missed the measured gap by 0.3 eV on average, and was up to about 1 eV too narrow in ionic ones."}, "structure": {"cell": {"a": 4.076, "c": 9.236}, "sites": [["Ca", "1a", 0, 0, 0], ["Ca", "2h", "1/3", "2/3", 0.3053], ["C", "1e", "2/3", "1/3", 0], ["C", "2i", "2/3", "1/3", 0.1439], ["Se", "1b", 0, 0, 0.5]], "relaxed_in": "r²SCAN", "starting_structure": "a calculated one from the Open Quantum Materials Database"}, "values": {"band_gap_eV": 1.93, "gap_type": "indirect", "valence_top_at": "A", "conduction_bottom_at": "M", "least_direct_gap_eV": 2.77, "least_direct_gap_at": "M", "band_gap_with_spin_orbit_eV": 1.9}, "ground_state": {"method": "r²SCAN", "program": "dft", "energy_above_hull_meV_per_atom": 95, "band_gap_eV": 1.45, "magnetic_order": "none"}, "notes_on_the_results": {"notes": ["The gap with spin–orbit coupling is HSE06's, less the 0.03 eV that the coupling takes from the gap in r²SCAN on this structure."]}, "run_times": {"this_property": ["HSE06 single point with band energies (7 atoms, 147 k-points, bands at 6 k-points): 44 s on 16 vCPUs (AMD EPYC).", "r²SCAN+SOC single point with band energies (7 atoms, 108 k-points, with a search for the band edges over many further k-points): 15 s on 16 vCPUs (AMD EPYC).", "Together these used 16 vCPU-minutes.", "Of these, the runs added for a study of the band edges with spin–orbit coupling (methods run: r²SCAN+SOC) used 4.0 vCPU-minutes.", "A calculation may also rest on runs that weren't added for it."]}}